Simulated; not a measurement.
{"fragment": "Ir(acac)(CO)2", "formula": "IrC7H7O4", "abbreviations": {"acac": "acetylacetonate, C5H7O2"}, "face": "IrAl(110)", "about": "Part of a network of reactions for the thermal atomic layer deposition of IrAl on itself. The slab was cut from the crystal at rev-vdW-DF2's lattice (a = 3.006 Å), and is 6.5 Å thick, with its lowest 50% of atoms held and Al and Ir outermost. In rev-vdW-DF2 it had the lowest surface energy, by only 1 to 3%, of 8 endings of 5 low-index faces that aren't polar, each in its smallest cell, at chemical potentials midway between those of the film's equilibria with its two neighbouring solids. In rev-vdW-DF2's tests of this slab with Cl, CO and an adatom, a finer k-mesh than the energies' moved an energy of adsorption by up to 0.04 eV (2.2%), a wider cell (where the site was the same) by 0.02 eV (1.0%), and more held layers by 0.08 eV (4.1%), where the percentages are of those energies' mean size.", "method": "Plane-wave PAW DFT. rev-vdW-DF2 made the structures and vibrations, from starts that learned potentials proposed, and r²SCAN+rVV10, optB88-vdW and RPBE are single points on those structures. optB88-vdW is close kin to rev-vdW-DF2, so their agreement shows little, and RPBE has no dispersion, so it binds large fragments too weakly. A star marks what is adsorbed. Each fragment is alone in its cell on a clean face, where a film that grows is crowded and rough. Energies are electronic, with no zero-point energy unless they say so. The slab is Al56Ir56, with its lowest 56 atoms held, in a cell of 1.79 nm² by 25 Å, with a dipole correction. Its k-mesh is 2×2 shifted for structures and 2×2 shifted for energies, which are extrapolated from a Gaussian smearing of 0.2 eV. Each energy had a search for lower electronic states. rev-vdW-DF2's also tested for a magnet, and the other methods have spin only where it found one. Free molecules and solids were relaxed in rev-vdW-DF2 too, in cells and meshes of their own, and each method has one cutoff for them and the slab. Atoms count as bonded within 1.22 times the sum of their covalent radii plus 0.1 Å, and hollows of different stacking aren't told apart. Wavenumbers are with the slab held still, so by the reduced mass the stretch of a bond to one of its atoms is too low, by up to about half where that atom is much the lighter.", "search": "The learned potential PET-MAD relaxed 112 starts, which were made by bringing the free molecule down onto the face, and as that could put its centre on the slab, 72 more that were docked. It then tried 96 changes to the lowest. Another learned potential relaxed 144 more starts. DFT relaxed 4 of the proposed structures.", "known_errors": ["Against 9 binding energies of H, O and small molecules on Ru, Rh and Ir, derived from measurements, the mean absolute error was 0.33 eV (29% of the mean size) in rev-vdW-DF2, 0.49 (43%) in r²SCAN+rVV10, 0.33 (29%) in optB88-vdW and 0.29 (25%) in RPBE. In rev-vdW-DF2, all of them were too strong. RPBE's error is mostly that of NH₃ and two alkanes, which it binds too weakly or not at all. In rev-vdW-DF2, 7 differences between them of over 0.2 eV (0.61 on average) were 25% off, and 100% had the right sign. So rev-vdW-DF2 missed our pass mark (0.2 eV and 25%, with differences under 50% off and 85% right in sign). Trends between faces are barely tested. No measured case had a halogen, a precursor or a large ligand, or was on Mo or a compound.", "In all 26 whole reactions that were checked against tabulated enthalpies (of metal halides, carbonyls and RuO₄), all four methods put the way from the gaseous precursor to the film too far uphill, by a mean 1.6 to 1.9 eV a molecule (47% to 57% of the mean size). Their spread doesn't show this error, and how it's shared among the steps is unknown.", "A random 75 early fragments were searched again, about three times as hard and from another seed. In rev-vdW-DF2 that found a state over 0.1 eV lower (3% of a mean formation energy) in 6 of them, by at most 0.8 eV. The larger ones among them had had about 50 to 65 starts on PET-MAD, where later ones have 112."], "adsorption_energy_eV": {"reaction": "Ir(acac)(CO)2(g) → Ir(acac)(CO)2*", "rev-vdW-DF2": -2.72, "r²SCAN+rVV10": -3.15, "optB88-vdW": -2.68, "RPBE": -0.92, "range": "2.23 eV, 94% of their mean size (0.47 eV without RPBE)", "signs": "agree"}, "formation_energy_eV": {"reaction": "Ir(solid) + 7 CH4(g) + 4 H2O(g) → Ir(acac)(CO)2* + 14.5 H2(g)", "rev-vdW-DF2": 7.02, "r²SCAN+rVV10": 7.86, "optB88-vdW": 6.64, "RPBE": 9.46, "range": "2.82 eV, 36% of their mean size (1.22 eV without RPBE)", "signs": "agree"}, "desorption": {"about": "Whole, by detailed balance with an ideal gas, assuming that every collision sticks with no barrier, on 15 sites a nm². It may react sooner. The adsorbate's atoms vibrate harmonically on a rigid slab, with imaginary modes and those under 50 cm⁻¹ raised to that, which understates the entropy of what is loosely bound.", "°C": [200, 300, 400], "rev-vdW-DF2_zero_point_change_on_adsorbing_eV": -0.02, "free_energy_of_adsorption_at_10_Pa_eV": {"rev-vdW-DF2": [-1.23, -0.93, -0.63], "r²SCAN+rVV10": [-1.66, -1.36, -1.06], "optB88-vdW": [-1.19, -0.89, -0.59], "RPBE": [0.56, 0.87, 1.17]}, "log10_rate_constant_per_s": {"rev-vdW-DF2": [-9.5, -4.6, -1.1], "r²SCAN+rVV10": [-14.1, -8.4, -4.4], "optB88-vdW": [-9.1, -4.2, -0.8], "RPBE": [9.6, 11.2, 12.3], "range": [23.7, 19.6, 16.7], "range_without_RPBE": [5.0, 4.2, 3.6]}}, "in_rev-vdW-DF2": {"bonded": "Ir to 1 Al and 2 Ir; C to 1 Ir (×2)", "bonds_to_the_slab_Å": {"Ir1–Al(s)": [2.45], "Ir1–Ir(s)": [2.77, 2.79], "C16–Ir(s)": [1.98], "C18–Ir(s)": [1.99]}, "own_bonds_Å": {"C2–C6": 1.5, "Ir1–O7": 2.04, "C6–O7": 1.29, "C6–C8": 1.4, "C8–C10": 1.4, "C10–C11": 1.5, "Ir1–O15": 2.04, "C10–O15": 1.29, "Ir1–C16": 2.05, "C16–O17": 1.19, "Ir1–C18": 2.06, "C18–O19": 1.19}, "bader_charge_e": -0.77, "bader_charges_e": {"Ir1": 0.33, "C2": 0.01, "C6": 0.71, "O7": -1.07, "C8": -0.03, "C10": 0.72, "C11": 0.01, "O15": -1.07, "C16": 0.77, "O17": -1.09, "C18": 0.78, "O19": -1.09}, "work_function_eV": {"clean": 5.18, "with_it": 4.79}, "d_band_centre_of_the_bonded_atoms_when_clean_eV": -1.7, "largest_move_of_a_slab_atom_Å": 0.21, "wavenumbers_cm-1": "39 50 61 70 73 91 93 108 112 126 151 167 184 219 229 243 260 282 407 418 426 450 453 491 499 525 556 613 645 678 788 929 942 1002 1013 1014 1020 1181 1263 1342 1343 1357 1412 1414 1421 1433 1512 1520 1779 1797 2921 2928 2999 3000 3056 3056 3116", "poses_and_their_eV_above_it_on_the_structures_mesh": [["Ir to 1 Al and 2 Ir; C to 1 Ir (×2)", 0.0], ["Ir to 2 Al and 1 Ir; C to 1 Al and 1 Ir; O to 1 Al; C to 1 Ir (×2)", 0.22], ["Ir to 1 Al and 2 Ir; C to 1 Ir (×3)", 0.23], ["Ir to 1 Al and 1 Ir; C to 1 Ir (×3); O to 1 Al (×2)", 0.39]], "structure_Å": "Ir1 0.00 0.00 2.01; C2 -0.50 -3.84 3.89; H3 0.15 -4.49 4.49; H4 -1.43 -3.62 4.45; H5 -0.80 -4.37 2.97; C6 0.17 -2.56 3.51; O7 -0.61 -1.72 2.92; C8 1.53 -2.36 3.77; H9 2.06 -3.17 4.26; C10 2.26 -1.18 3.53; C11 3.69 -1.08 3.94; H12 3.85 -0.16 4.53; H13 4.03 -1.95 4.52; H14 4.31 -0.99 3.03; O15 1.80 -0.12 2.96; C16 -2.01 0.38 1.90; O17 -2.74 0.61 2.81; C18 0.40 2.02 1.93; O19 0.47 2.76 2.85; Al(s) 0.73 -0.97 -0.12; Ir(s) 0.58 1.81 -0.04; Ir(s) -1.85 0.11 -0.05"}, "run_times": ["a search for a fragment's poses with the learned potential PET-MAD (131 atoms): 1,719 s on 16 vCPUs (Intel Xeon).", "relaxations with a learned potential, and not DFT (131 atoms): 56 s on one shared H100.", "rev-vdW-DF2 relaxation of a slab, 5 runs (112 to 131 atoms): 81 to 821 s each on 16 vCPUs (AMD EPYC, Intel Xeon).", "rev-vdW-DF2 single point on a slab, with a search for lower electronic states, 3 runs (112 to 131 atoms): 57 to 543 s each on 16 vCPUs (AMD EPYC).", "r²SCAN+rVV10 single point on a slab, with a search for lower electronic states, 2 runs (112 to 131 atoms): 172 to 245 s each on 16 vCPUs (AMD EPYC).", "optB88-vdW single point on a slab, with a search for lower electronic states, 2 runs (112 to 131 atoms): 54 to 75 s each on 16 vCPUs (AMD EPYC).", "RPBE single point on a slab, with a search for lower electronic states, 2 runs (112 to 131 atoms): 50 to 122 s each on 16 vCPUs (AMD EPYC, Intel Xeon).", "rev-vdW-DF2 force constants of an adsorbate by finite differences in the DFT code, 4 runs (131 atoms): 717 to 1,078 s each on 16 vCPUs (AMD EPYC, Intel Xeon)."]}